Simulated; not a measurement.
{"fragment": "HMe-amd", "formula": "C4H10N2", "abbreviations": {"HMe-amd": "N,N'-dimethylacetamidine, C4H10N2"}, "face": "NiAl(110)", "about": "Part of a network of reactions for the thermal atomic layer deposition of NiAl on itself. The slab was cut from the crystal at rev-vdW-DF2's lattice (a = 2.881 Å), and is 6.2 Å thick, with its lowest 50% of atoms held and Al and Ni outermost. In rev-vdW-DF2 it had the lowest surface energy of 8 endings of 5 low-index faces that aren't polar, each in its smallest cell, at chemical potentials midway between those of the film's equilibria with its two neighbouring solids. In rev-vdW-DF2's tests of this slab with Cl, CO and an adatom, a finer k-mesh than the energies' moved an energy of adsorption by up to 0.02 eV (1.2%), a wider cell (where the site was the same) by 0.01 eV (1.1%), and more held layers by 0.04 eV (2.9%), where the percentages are of those energies' mean size.", "method": "Plane-wave PAW DFT. rev-vdW-DF2 made the structures and vibrations, from starts that learned potentials proposed, and r²SCAN+rVV10, optB88-vdW and RPBE are single points on those structures. optB88-vdW is close kin to rev-vdW-DF2, so their agreement shows little, and RPBE has no dispersion, so it binds large fragments too weakly. A star marks what is adsorbed. Each fragment is alone in its cell on a clean face, where a film that grows is crowded and rough. Energies are electronic, with no zero-point energy unless they say so. The slab is Al32Ni32, with its lowest 32 atoms held, in a cell of 0.94 nm² by 25 Å, with a dipole correction. Its k-mesh is 2×2 shifted for structures and 3×3 for energies, which are extrapolated from a Gaussian smearing of 0.2 eV. Each energy had a search for lower electronic states. rev-vdW-DF2's also tested for a magnet, and the other methods have spin only where it found one. Free molecules and solids were relaxed in rev-vdW-DF2 too, in cells and meshes of their own, and each method has one cutoff for them and the slab. Atoms count as bonded within 1.22 times the sum of their covalent radii plus 0.1 Å, and hollows of different stacking aren't told apart. Wavenumbers are with the slab held still, so by the reduced mass the stretch of a bond to one of its atoms is too low, by up to about half where that atom is much the lighter.", "search": "The learned potential PET-MAD relaxed 112 starts, which were made by docking it at random sites. It then tried 96 changes to the lowest. Another learned potential relaxed 144 more starts. DFT relaxed 5 of the proposed structures.", "known_errors": ["Against 9 binding energies of H, O and small molecules on Ru, Rh and Ir, derived from measurements, the mean absolute error was 0.33 eV (29% of the mean size) in rev-vdW-DF2, 0.49 (43%) in r²SCAN+rVV10, 0.33 (29%) in optB88-vdW and 0.29 (25%) in RPBE. In rev-vdW-DF2, all of them were too strong. RPBE's error is mostly that of NH₃ and two alkanes, which it binds too weakly or not at all. In rev-vdW-DF2, 7 differences between them of over 0.2 eV (0.61 on average) were 25% off, and 100% had the right sign. So rev-vdW-DF2 missed our pass mark (0.2 eV and 25%, with differences under 50% off and 85% right in sign). Trends between faces are barely tested. No measured case had a halogen, a precursor or a large ligand, or was on Mo or a compound.", "A random 75 early fragments were searched again, about three times as hard and from another seed. In rev-vdW-DF2 that found a state over 0.1 eV lower (3% of a mean formation energy) in 6 of them, by at most 0.8 eV. The larger ones among them had had about 50 to 65 starts on PET-MAD, where later ones have 112."], "adsorption_energy_eV": {"reaction": "HMe-amd(g) → HMe-amd*", "rev-vdW-DF2": -1.34, "r²SCAN+rVV10": -1.57, "optB88-vdW": -1.37, "RPBE": 0.29, "range": "1.86 eV, 163% of their mean size (0.23 eV without RPBE)", "signs": "differ, but only by RPBE's"}, "formation_energy_eV": {"reaction": "4 CH4(g) + 2 NH3(g) → HMe-amd* + 6 H2(g)", "rev-vdW-DF2": 3.21, "r²SCAN+rVV10": 3.57, "optB88-vdW": 3.12, "RPBE": 5.62, "range": "2.50 eV, 64% of their mean size (0.45 eV without RPBE)", "signs": "agree"}, "desorption": {"about": "Whole, by detailed balance with an ideal gas, assuming that every collision sticks with no barrier, on 15 sites a nm². It may react sooner. The adsorbate's atoms vibrate harmonically on a rigid slab, with imaginary modes and those under 50 cm⁻¹ raised to that, which understates the entropy of what is loosely bound.", "°C": [200, 300, 400], "rev-vdW-DF2_zero_point_change_on_adsorbing_eV": 0.05, "free_energy_of_adsorption_at_10_Pa_eV": {"rev-vdW-DF2": [0.23, 0.56, 0.88], "r²SCAN+rVV10": [0.0, 0.32, 0.64], "optB88-vdW": [0.2, 0.52, 0.84]}, "log10_rate_constant_per_s": {"rev-vdW-DF2": [6.4, 8.8, 10.4], "r²SCAN+rVV10": [3.9, 6.7, 8.7], "optB88-vdW": [6.1, 8.5, 10.2], "range": [2.5, 2.1, 1.7]}, "unbound_at_this_structure_or_too_weakly_bound_for_a_rate_in": ["RPBE"]}, "in_rev-vdW-DF2": {"bonded": "N to 1 Al and 1 Ni; C to 1 Ni; N to 1 Al", "bonds_to_the_slab_Å": {"N5–Al(s)": [1.93], "N5–Ni(s)": [2.09], "C6–Ni(s)": [2.02], "N11–Al(s)": [2.02]}, "own_bonds_Å": {"C1–N5": 1.48, "N5–C6": 1.48, "C6–C7": 1.53, "C6–N11": 1.54, "N11–C13": 1.48}, "bader_charge_e": -1.11, "bader_charges_e": {"C1": 0.3, "N5": -1.27, "C6": 0.34, "C7": 0.01, "N11": -1.15, "C13": 0.29}, "work_function_eV": {"clean": 4.89, "with_it": 3.71}, "d_band_centre_of_the_bonded_atoms_when_clean_eV": -1.53, "largest_move_of_a_slab_atom_Å": 0.19, "wavenumbers_cm-1": "91 122 127 169 184 236 239 252 293 307 339 371 409 498 523 616 715 816 922 987 1007 1025 1040 1064 1087 1130 1142 1151 1340 1344 1390 1395 1410 1418 1425 1437 1438 1451 2885 2894 2936 2950 2969 2974 3008 3018 3020 3281", "poses_and_their_eV_above_it_on_the_structures_mesh": [["N to 1 Al and 1 Ni; C to 1 Ni; N to 1 Al", 0.0], ["N to 1 Al", 0.04], ["N to 1 Al and 1 Ni; C to 1 Ni; N to 1 Al", 0.16]], "structure_Å": "C1 0.00 0.00 2.67; H2 -0.05 1.06 2.37; H3 -0.83 -0.18 3.38; H4 0.96 -0.14 3.20; N5 -0.11 -0.84 1.46; C6 -0.09 -2.30 1.70; C7 -1.01 -2.73 2.84; H8 -1.12 -3.82 2.88; H9 -0.67 -2.37 3.83; H10 -2.02 -2.31 2.66; N11 1.37 -2.67 2.01; H12 1.83 -1.83 2.41; C13 1.63 -3.81 2.92; H14 1.26 -3.61 3.93; H15 2.71 -4.00 2.93; H16 1.13 -4.71 2.52; Al(s) -1.40 -0.53 0.07; Ni(s) 1.20 -0.40 -0.11; Ni(s) -0.60 -3.06 -0.11; Al(s) 1.95 -2.90 0.09"}, "run_times": ["a search for a fragment's poses with the learned potential PET-MAD (80 atoms): 528 s on 16 vCPUs (AMD EPYC).", "relaxations with a learned potential, and not DFT (80 atoms): 15 s on one shared H100.", "rev-vdW-DF2 relaxation of a slab, 6 runs (64 to 80 atoms): 23 to 221 s each on 16 vCPUs (AMD EPYC, Intel Xeon).", "rev-vdW-DF2 single point on a slab, with a search for lower electronic states, 4 runs (64 to 80 atoms): 12 to 248 s each on 16 vCPUs (AMD EPYC).", "r²SCAN+rVV10 single point on a slab, with a search for lower electronic states, 2 runs (64 to 80 atoms): 68 to 162 s each on 16 vCPUs (AMD EPYC).", "optB88-vdW single point on a slab, with a search for lower electronic states, 2 runs (64 to 80 atoms): 25 to 63 s each on 16 vCPUs (AMD EPYC).", "RPBE single point on a slab, with a search for lower electronic states, 2 runs (64 to 80 atoms): 17 to 41 s each on 16 vCPUs (AMD EPYC).", "rev-vdW-DF2 force constants of an adsorbate by finite differences in the DFT code, 3 runs (80 atoms): 360 to 494 s each on 16 vCPUs (AMD EPYC)."]}